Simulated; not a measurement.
{"formula": "Sr2ZnGe2OS6", "space_group": "P-42_1m", "property": "electric field gradients and quadrupole couplings", "method": {"name": "r²SCAN", "program": "dft", "known_error": "In our tests on 74 crystals, 83 quadrupole couplings of various elements lay typically 10% from the measured ones, and within 25% four times in five, though small ones can be far off."}, "notes": ["The gradients are for atoms at rest. Vzz is the tensor's principal value of largest size. A coupling is the size of eQVzz/h, for the isotope's tabulated quadrupole moment Q (Stone, IAEA, INDC(NDS)-0833, 2021). A site's number counts its element's sites in the structure's order.", "The remaining notes are on the crystal's structure and ground state.", "The gap in r²SCAN is typically 20 to 30% too narrow, by our tests."], "caution": "Some of these results are doubtful; see the notes after them.", "values": {"sites": {"Sr": {"Vzz_1e21_V_per_m2": 2.18, "asymmetry": 0.98, "isotope": "87Sr", "quadrupole_coupling_size_MHz": 16.1, "highest_NQR_line_MHz": 2.46}, "Zn": {"Vzz_1e21_V_per_m2": -0.95, "asymmetry": 0.0, "Vzz_axis": "along c", "isotope": "67Zn", "quadrupole_coupling_size_MHz": 2.8, "highest_NQR_line_MHz": 0.841}, "Ge": {"Vzz_1e21_V_per_m2": 7.4, "asymmetry": 0.75, "isotope": "73Ge", "quadrupole_coupling_size_MHz": 35.1, "highest_NQR_line_MHz": 5.57}, "O": {"Vzz_1e21_V_per_m2": 10.1, "asymmetry": 0.72, "isotope": "17O", "quadrupole_coupling_size_MHz": 6.27, "highest_NQR_line_MHz": 1.74}, "S1": {"Vzz_1e21_V_per_m2": 17.2, "asymmetry": 0.06, "isotope": "33S", "quadrupole_coupling_size_MHz": 28.8, "highest_NQR_line_MHz": 14.4}, "S2": {"Vzz_1e21_V_per_m2": 13.2, "asymmetry": 0.5, "isotope": "33S", "quadrupole_coupling_size_MHz": 22.1, "highest_NQR_line_MHz": 11.5}}}, "structure": {"cell": {"a": 9.443, "c": 6.205}, "sites": [["Sr", "4e", 0.1584, 0.6584, 0.4998], ["Zn", "2a", 0, 0, 0], ["Ge", "4e", 0.3735, 0.8735, 0.0768], ["O", "2c", 0, 0.5, 0.8047], ["S", "4e", 0.3658, 0.8658, 0.7306], ["S", "8f", 0.0625, 0.1759, 0.7568]], "relaxed_in": "r²SCAN", "starting_structure": "a measured one from the Crystallography Open Database"}, "ground_state": {"method": "r²SCAN", "program": "dft", "energy_above_hull_meV_per_atom": 0, "magnetic_order": "none"}, "notes_on_the_results": {"notes": ["Where the asymmetry is near 1, Vzz's sign and axis say little."]}, "run_times": {"this_property": ["r²SCAN single point with electric field gradients (24 atoms, 72 k-points): 31 s on 4 vCPUs (AMD EPYC)."]}}